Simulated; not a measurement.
{"formula": "Ni3Mo2O8(TeO3)", "space_group": "C2/m", "property": "surface energy and band edges", "of": {"face": "(0 0 1)", "termination": "2 O, with O at 0.37 Å beneath it as cut"}, "method": {"name": "r²SCAN+U (U = 2.4 eV on Ni and 2.7 eV on Mo) on a slab, with HSE06 for the band edges that are marked so", "program": "dft", "known_error": "Magnets with a gap are untested, and on ten faces of other crystals ionisation energies were on average 0.8 eV too low in r²SCAN and 0.4 eV off in HSE06, and up to 1.7 and 1.1 too low. No slab in those tests had a U."}, "notes": ["The slab was started in the crystal's magnetic order, and no other was tried at the face.", "The band edges are the crystal's own, and leave out the face's states in the gap.", "The moments are sizes, for each element's outermost atoms, however deep those lie. Each is within a sphere whose radius is about 0.4 of its atom's shortest bond, so a change in that bond at the face changes the value by that alone.", "The cut breaks 9.5 Ni–O (2.03 Å) bonds per nm², for the two new faces together.", "With a U, the d or f electrons at a face may have several states, and no other was sought.", "The slab is bare and stoichiometric. A learned potential (PET-OMat) chose its cut and starting positions, from which r²SCAN+U relaxed it, with its middle held. A reconstruction may have been missed.", "The values leave out spin–orbit coupling.", "The remaining notes are on the crystal's structure and ground state.", "In our tests on oxides of divalent Mn or Ni, the gap in r²SCAN with a U was mostly too narrow, by up to 1.8 eV.", "r²SCAN+U can choose the wrong magnetic order, or give one to a crystal that really has none."], "values": {"surface_energy_J_per_m2": 0.64, "ionisation_energy_eV": 7.79, "electron_affinity_eV": 4.83, "ionisation_energy_hse06_eV": 8.46, "electron_affinity_hse06_eV": 4.61, "gap_at_face_eV": 2.64, "filled_surface_states_above_valence_top_eV": 0.32, "tensile_surface_stress_averaged_over_directions_N_per_m": 0.6, "outer_atoms_move_out_from_slab_middle_A": {"O": -0.02}, "moment_within_spheres_of_topmost_atoms_μB": {"Ni": 1.67}, "their_moment_within_spheres_in_the_crystal_μB": {"Ni": 1.7}}, "structure": {"cell": {"a": 9.581, "b": 8.772, "c": 10.097, "beta": 103.41}, "sites": [["Ni", "4i", 0.2391, 0, 0.8901], ["Ni", "8j", 0.2379, 0.1755, 0.6322], ["Mo", "4g", 0, 0.2856, 0], ["Mo", "4i", 0.4667, 0, 0.2628], ["Te", "4i", 0.0841, 0, 0.3154], ["O", "4i", 0.1191, 0, 0.692], ["O", "4i", 0.3682, 0, 0.6052], ["O", "4i", 0.3943, 0, 0.0642], ["O", "8j", 0.1157, 0.1633, 0.9429], ["O", "8j", 0.1195, 0.3461, 0.1698], ["O", "8j", 0.1269, 0.3436, 0.6969], ["O", "8j", 0.1349, 0.1657, 0.4325]], "relaxed_in": "r²SCAN+U (U = 2.4 eV on Ni and 2.7 eV on Mo)", "starting_structure": "a measured one from the Crystallography Open Database", "slab": {"atoms": 204, "thickness_A": 29.5, "surface_cell": {"a": 8.77, "b": 9.58, "gamma": 90.0}}}, "ground_state": {"method": "r²SCAN+U", "program": "dft", "energy_above_hull_meV_per_atom": 0, "magnetic_order": "antiferromagnetic"}, "run_times": {"this_property": ["The learned potential PET-OMat, first guess at the structure, which DFT may not use (68 atoms): 15 s on 4 vCPUs (AMD EPYC).", "The learned potential PET-OMat, screening and relaxations of candidate slabs, 6 runs: from 10 s (at most 96 atoms) to 11 min (at most 200 atoms, 6 faces) on 16 vCPUs, summing to 24 min.", "r²SCAN+U relaxation in a fixed cell, 8 runs (4 k-points, spin-polarised, cell with vacuum): from 2.2 min (136 atoms, 6 steps) to 12 min (204 atoms, 9 steps) on 16 vCPUs, summing to 44 min.", "r²SCAN+U single point, 15 runs (spin-polarised): from 26 s (68 atoms, 20 k-points) to 5.7 min (204 atoms, 4 k-points, cell with vacuum) on 16 vCPUs (AMD EPYC), summing to 37 min.", "r²SCAN+U single point with band energies, 5 runs (spin-polarised): from 16 s (68 atoms, 9 k-points, bands at 1 k-point) to 14 min (204 atoms, 4 k-points, bands at 14 k-points, cell with vacuum) on 16 vCPUs (AMD EPYC), summing to 47 min.", "HSE06 single point with band energies (68 atoms, 6 k-points, bands at 3 k-points, spin-polarised): 2.1 min on 32 vCPUs (AMD EPYC).", "HSE06 single point, 4 runs (136 atoms, spin-polarised, cell with vacuum): from 9.8 min (2 k-points) to 17 min (4 k-points) on 16 vCPUs (AMD EPYC), summing to 48 min.", "Together these used 55 vCPU-hours.", "These runs were for 4 cuts of its faces together."]}}